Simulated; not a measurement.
{"formula": "TbWC2", "space_group": "Pnma", "property": "plasma frequency and Fermi velocity", "method": {"name": "r²SCAN", "program": "Our DFT code and BoltzTraP2 26.3.1", "known_error": "In our tests on 28 metals, its plasma frequencies missed the measured ones by 13% in the median and were mostly too high, most of all in the magnets Fe and FeSn, at 1.7 and 2.6 times the measured."}, "notes": ["BoltzTraP2 interpolated the bands from 1160 irreducible k-points. The sums over the Fermi surface are at 300 K, without spin–orbit coupling. The plasma frequency is Drude's, unscreened. All electrons are taken to have one mean free path λ, which isn't calculated. Correlations that make electrons heavier are left out.", "The remaining notes are on the crystal's structure and ground state.", "Tb is calculated as trivalent, with its 4f electrons held in the core, so their moment and levels are left out. Its PAW file is pslibrary's, regenerated with an added f projector that was set by agreement with VASP.", "The ground state's values with spin–orbit coupling are our DFT code's without it, plus the changes that VASP finds in r²SCAN, since our DFT code can't add it with our PAW files that hold 4f electrons in the core."], "values": {"plasma_frequency_eV": 3.19, "rms_fermi_velocity_1e5_m_per_s": 4.31, "resistivity_times_mean_free_path_1e-16_ohm_m2": 22.4, "lowest_plasma_frequency_eV": 2.48, "highest_plasma_frequency_eV": 3.7, "resistivity_times_mean_free_path_along_best_axis_1e-16_ohm_m2": 17.8, "resistivity_times_mean_free_path_along_worst_axis_1e-16_ohm_m2": 33.0}, "structure": {"cell": {"a": 5.732, "b": 3.391, "c": 10.786}, "sites": [["Tb", "4c", 0.0865, 0.25, 0.1371], ["W", "4c", 0.4036, 0.25, 0.8888], ["C", "4c", 0.1596, 0.25, 0.7527], ["C", "4c", 0.2188, 0.25, 0.4819]], "relaxed_in": "r²SCAN", "starting_structure": "a calculated one from the Materials Project"}, "ground_state": {"method": "r²SCAN", "program": "our DFT code", "energy_above_hull_meV_per_atom": 5, "magnetic_order_without_4f_moments": "none"}, "notes_on_the_results": {"notes": ["The plasma frequency is 3.70 eV along b, 3.27 along c and 2.48 along a, with a root mean square of 3.19. On their own k-mesh, these sums have 0.27 states per eV and atom at the Fermi level.", "The resistivity times λ is 17.8 × 10⁻¹⁶ Ω m² along b, 21.1 along c and 33.0 along a, with a harmonic mean of 22.4."]}, "run_times": {"this_property": ["Our DFT code, r²SCAN single point with band energies, 7 runs (16 atoms, 216 k-points): from 11 s (bands at 78 k-points) to 31 s (bands at 1,160 k-points) on 16 vCPUs (AMD EPYC), summing to 2.2 min.", "BoltzTraP2, band interpolation and Boltzmann transport, 4 runs (16 atoms): from 3 s (5 bands, 78 irreducible k-points) to 9 s (6 bands, 1,160 irreducible k-points) on 4 vCPUs (AMD EPYC), summing to 20 s.", "Together these used 37 vCPU-minutes."]}}